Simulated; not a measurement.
{"formula": "Ba2FeZrO6", "space_group": "Fm-3m", "property": "band gap", "method": {"name": "HSE06, without phonons or spin–orbit coupling", "program": "dft", "known_error": "In our tests HSE06 left no gap in two magnets that are measured to have one of about 1 eV or more."}, "notes": ["The calculation keeps the crystal's symmetry, so it could miss a gap that needs orbitals or charges to order, or atoms to pair.", "The remaining notes are on the crystal's structure and ground state.", "r²SCAN+U can choose the wrong magnetic order, or give one to a crystal that really has none."], "caution": "The crystal's structure or ground state is in some doubt; see the notes after the results.", "values": {"band_gap_eV": 0.0, "sizes_of_the_largest_moments_within_atomic_spheres_μB": {"Fe": 3.65}}, "structure": {"cell": {"a": 8.155}, "sites": [["Ba", "8c", 0.25, 0.25, 0.25], ["Fe", "4a", 0, 0, 0], ["Zr", "4b", 0.5, 0.5, 0.5], ["O", "24e", 0.2433, 0, 0]], "relaxed_in": "r²SCAN+U (U = 2.5 eV on Fe)", "starting_structure": "a calculated one from the Alexandria database"}, "ground_state": {"method": "r²SCAN+U", "program": "dft", "energy_above_hull_meV_per_atom": 48, "band_gap_eV": 0.0, "magnetic_order": "antiferromagnetic"}, "notes_on_the_results": {"notes": ["The remaining notes are on the crystal's structure and ground state.", "The Fe ions lie on a symmetry axis and, by a rough count from the net moment, may have their d level partly filled, and no run started from a Jahn–Teller distortion that alternates from ion to ion. So r²SCAN+U could have missed a gap that needs such a distortion, or an order of the orbitals or charges.", "The crystal comes out as a metal with its U, which suits insulators: a U favours moments, and an order of charges or orbitals that would open a gap can be missed."]}, "run_times": {"this_property": ["HSE06 single point with band energies (20 atoms, 64 k-points, bands at 4 k-points, spin-polarised): 59 s on 16 vCPUs (AMD EPYC).", "HSE06 single point with band energies (20 atoms, 64 k-points, bands at 4 k-points, spin-polarised): 50 s on 32 vCPUs (AMD EPYC).", "PBEsol+U single point, 2 runs (20 atoms, 8 k-points, spin-polarised): 7 to 9 s each on 4 vCPUs (AMD EPYC).", "PBEsol+U search for the lowest filling of the orbitals (20 atoms, 8 k-points, spin-polarised, light settings): 5 s on 4 vCPUs (AMD EPYC).", "Together these used 44 vCPU-minutes."]}}